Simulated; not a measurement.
{"formula": "CuP2", "space_group": "P2_1/c", "property": "the band gap in the modified Becke–Johnson potential, a semilocal stand-in for a hybrid", "method": {"name": "the mBJ potential, starting from the crystal as relaxed in r²SCAN", "program": "VASP 6.6.1", "run_in": "mBJ", "in_general": "Tran and Blaha's potential (2009) is made for gaps. It is self-consistent on the ground state's structure and magnetic order, without spin–orbit coupling. In our tests against measured gaps, it erred by 0.2 eV without bias for 29 common s–p semiconductors, where r²SCAN was 0.55 too low. mBJ averaged 0.7 too low for wide-gap insulators, 0.4 for empty d shells and 1.3 for copper(I). Open d shells can be far off. VASP gives the potential and its levels, and our own scripts find the band edges.", "caveats": ["The authors of mBJ fitted its two parameters to the measured band gaps of 23 solids, and this crystal may have been among them."]}, "values": {"band_gap_in_mBJ_in_eV": 1.08, "excess_of_the_least_direct_gap_over_the_band_gap_in_mBJ_in_eV": 0.03}, "structure": {"cell": {"a": 5.769, "b": 4.793, "c": 7.506, "beta": 112.53}, "sites": [["Cu", "4e", 0.1459, 0.0398, 0.42], ["P", "4e", 0.2448, 0.7202, 0.6996], ["P", "4e", 0.4072, 0.1164, 0.0807]], "relaxed_in": "r²SCAN", "starting_structure": "a measured one from the Crystallography Open Database"}, "notes_on_the_results": {"notes": ["Band gap in mBJ, by VASP, on the structure that r²SCAN gave: 1.08 eV, indirect, from a point near k = (0.04, 0.33, −0.02) to a point near k = (0.03, 0, −0.18). The least direct gap is 1.11 eV, at a point near k = (0.02, 0, −0.19). Here k is in the reciprocal axes of the conventional cell.", "The potential's strength c, which follows from the cell's mean of |∇ρ|/ρ, is 1.19. Becke and Johnson's own potential has c = 1.", "Band gap in r²SCAN itself, by our DFT code in the ground state: 1.00 eV, indirect, from a point near k = (0.02, 0, −0.23) to a point near k = (0.07, 0, 0.19)."]}, "run_times": {"this_calculation": ["VASP, mBJ ground state and band-edge search (12 atoms, 48 k-points): 5.2 min on 16 vCPUs (AMD EPYC)."]}}